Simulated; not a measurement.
{"formula": "Mg2VO4", "space_group": "I4_1/amd", "property": "surface energy and band edges", "of": {"face": "(0 0 1)", "termination": "half a plane of Mg2O4, with V at 1.08 Å and Mg2O4 at 2.14 Å beneath it as cut"}, "method": {"name": "r²SCAN+U (U = 1 eV on V) on a slab, with HSE06 for the band edges that are marked so", "program": "dft", "known_error": "Magnets with a gap are untested, and on ten faces of other crystals ionisation energies were on average 0.8 eV too low in r²SCAN and 0.4 eV off in HSE06, and up to 1.7 and 1.1 too low. No slab in those tests had a U."}, "notes": ["The slab was started in the crystal's magnetic order, and no other was tried at the face.", "The band edges are the crystal's own, and leave out the face's states in the gap.", "The moments are sizes, for each element's outermost atoms, however deep those lie. Each is within a sphere whose radius is about 0.4 of its atom's shortest bond, so a change in that bond at the face changes the value by that alone.", "The cut leaves half of one plane on each side, and a face that ends in a whole plane can have very different values.", "The cut breaks 29.3 Mg–O (2.07 to 2.08 Å) bonds per nm², for the two new faces together.", "The slab is bare and stoichiometric. A learned potential (PET-OMat) chose its cut and starting positions, from which r²SCAN+U relaxed it, with its middle held. A reconstruction may have been missed.", "The remaining notes are on the crystal's structure and ground state.", "A real form can lie above another if it is made at high pressure or temperature. DFT can also misrank two forms, as r²SCAN puts rutile above anatase, and hcp Co above bcc.", "r²SCAN+U can choose the wrong magnetic order, or give one to a crystal that really has none.", "A U can give moments to a compound with one d electron that really has none, as it does the metal SrVO₃, and VO₂, whose ions really pair."], "caution": "Some of these results are doubtful; see the notes after them.", "values": {"surface_energy_J_per_m2": 1.07, "ionisation_energy_eV": 4.8, "electron_affinity_eV": 4.1, "ionisation_energy_hse06_eV": 5.84, "electron_affinity_hse06_eV": 3.46, "gap_at_face_eV": 0.34, "filled_surface_states_above_valence_top_eV": 0.13, "empty_surface_states_below_conduction_bottom_eV": 0.24, "tensile_surface_stress_averaged_over_directions_N_per_m": -1.7, "outer_atoms_move_out_from_slab_middle_A": {"Mg": -0.63, "O": 0.11}, "moment_within_spheres_of_topmost_atoms_μB": {"V": 0.01}, "their_moment_within_spheres_in_the_crystal_μB": {"V": 0.76}}, "structure": {"origin_choice": 2, "cell": {"a": 5.84, "c": 8.467}, "sites": [["Mg", "8c", 0, 0, 0], ["V", "4b", 0, 0.25, 0.375], ["O", "16h", 0, 0.0018, 0.2454]], "relaxed_in": "r²SCAN+U (U = 1 eV on V)", "starting_structure": "a calculated one from the Materials Project", "slab": {"atoms": 70, "thickness_A": 21.2, "surface_cell": {"a": 5.84, "b": 5.84, "gamma": 90.0}}}, "ground_state": {"method": "r²SCAN+U", "program": "dft", "energy_above_hull_meV_per_atom": 43, "magnetic_order": "ferromagnetic", "kind_of_order_is_decided_in_this_method": false}, "notes_on_the_results": {"notes": ["Relaxing forms new Mg–O bonds of 1.96 Å in place of severed ones.", "It moves Mg atoms by up to 1.6 Å, so the values are of a face that has rearranged, and may no longer end as it was cut.", "In HSE06 the crystal and the slab may have their open shells in different states, so its band edges are less sure.", "In the slab's middle, the orbitals that have a U started from the crystal's own filling. Near its faces they went on from a thinner slab's, which had started from that too. The free atoms were slightly shaken. Some or all of the outer V ions ended in another filling than the crystal's. The outer ions' other fillings weren't searched, and one may lie lower.", "The remaining notes are on the crystal's structure and ground state.", "Another structure of this formula, one built by analogy in space group Imma, lies 29 meV per atom below the crystal.", "The magnetic order is undecided, since the lowest states are too close to rank with confidence.", "The gap depends on the order: in r²SCAN+U and on the same k-points, another state, with opposed spins and no net moment, has a gap that is 0.11 eV wider."]}, "run_times": {"this_property": ["The learned potential PET-OMat, first guess at the structure, which DFT may not use (14 atoms): 12 s on 4 vCPUs (AMD EPYC).", "The learned potential PET-OMat, screening and relaxations of candidate slabs, 4 runs: from 1.7 min (at most 96 atoms, 1 face) to 4.6 min (at most 96 atoms, 12 faces) on 16 vCPUs (Intel Xeon), summing to 12 min.", "r²SCAN+U relaxation in a fixed cell, 8 runs (spin-polarised): from 1.9 min (14 atoms, 200 k-points, 5 steps) to 58 min (70 atoms, 12 k-points, cell with vacuum, 17 steps) on 16 vCPUs (AMD EPYC), summing to 2.2 h.", "r²SCAN+U relaxation in a fixed cell, 3 runs (spin-polarised, cell with vacuum): from 31 min (70 atoms, 28 k-points, 6 steps) to 4.2 h (98 atoms, 12 k-points, 9 steps) on 32 vCPUs (AMD EPYC), summing to 5.5 h.", "r²SCAN+U single point, 3 runs (14 atoms, spin-polarised): from 44 s (200 k-points) to 64 s (210 k-points) on 4 vCPUs (AMD EPYC), summing to 2.5 min.", "r²SCAN+U single point, 12 runs (spin-polarised): from 37 s (42 atoms, 9 k-points, cell with vacuum) to 38 min (98 atoms, 15 k-points, cell with vacuum) on 16 vCPUs (AMD EPYC), summing to 1.8 h.", "r²SCAN+U single point, 2 runs (60 k-points, spin-polarised, cell with vacuum): 27 min (70 atoms) and 97 min (98 atoms) on 32 vCPUs.", "r²SCAN+U relaxation in a fixed cell, with its SCF unconverged, 2 runs (spin-polarised, cell with vacuum): 42 min (70 atoms, 16 k-points, 2 steps) and 2.5 h (98 atoms, 12 k-points, 5 steps) on 16 vCPUs (AMD EPYC).", "r²SCAN+U single point with band energies, 2 runs (70 atoms, 25 k-points, bands at 38 k-points, spin-polarised, cell with vacuum): 11 to 12 min each on 16 vCPUs (AMD EPYC).", "r²SCAN+U single point with band energies, 2 runs (14 atoms, bands at 1 k-point, spin-polarised): 12 s (75 k-points) and 16 s (5×5×5 k-mesh) on 4 vCPUs (AMD EPYC).", "r²SCAN+U single point with band energies (98 atoms, 15 k-points, bands at 22 k-points, spin-polarised, cell with vacuum): 14 min on 32 vCPUs (AMD EPYC).", "HSE06 single point with band energies (14 atoms, 75 k-points, bands at 3 k-points, spin-polarised): 71 s on 16 vCPUs (Intel Xeon).", "HSE06 single point, 2 runs (42 atoms, 9 k-points, spin-polarised, cell with vacuum): 30 to 36 min each on 16 vCPUs (AMD EPYC).", "HSE06 single point, unfinished (70 atoms, 6 k-points, spin-polarised, cell with vacuum): 13 h on 16 vCPUs (AMD EPYC).", "Together these used 592 vCPU-hours.", "These runs were for 4 cuts of its faces together."]}}